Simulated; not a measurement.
{"property": "XPS core-level shifts at a defect", "host": "hafnon, HfSiO₄", "formula": "HfSiO4", "space_group": "I4_1/amd", "defect": "P on a site of Si next to an interstitial H", "symbol": "P_Si–H_i(0)", "charge": 0, "series": ["Core-level shifts of P in hafnon, HfSiO₄", "Core-level shifts of the host's atoms around a guest on a site of Si next to an interstitial H in hafnon, HfSiO₄"], "method": "Every value is calculated by DFT, and not measured, in the plane-wave PAW program VASP 6.6.1. The cell has 180 sites, on a lattice from r²SCAN in our DFT code, with one mean-value k-point, a cutoff of 410 eV and the PAW files H, Hf_sv_GW, O, P_GW and Si_GW. The start is the lowest state of this charge in an earlier search of many sites, shapes and spins, in r²SCAN and HSE06. Its relaxation is in the meta-GGA r²SCAN, as a closed shell. That state's bonds, charges and core levels are used to choose at most three atoms, within 5.5 Å of the defect. On that structure, r²SCAN, the screened hybrid HSE06 and the GGA PBEsol give each one's binding energy as the difference of two total energies (ΔSCF), without and with a whole core hole. Its electron leaves the cell, the valence electrons relax, and the atoms and the other core electrons are held. The hole has no spin, and there is no spin–orbit coupling. Such an energy holds a constant of the PAW file, so only its shift is given, from a reference in the same supercell. Our own code aligns each cell with the perfect one by its far atoms' core levels, and takes out the potential of a charged defect's images, as Kumagai and Oba's point charges (Phys. Rev. B 89, 195205) in the crystal's calculated static permittivity. Bader charges are from critic2, with the smooth valence density summed in the whole density's basins, so they can differ from all-electron ones. The warm-ups start from neutral atoms' density, which in a charged cell draws a harmless warning from VASP's mixer (BRMIX).", "definitions": "A positive shift is to a higher binding energy. It's that between two peaks of one sample, with one Fermi level, in the limit of few defects. A defect that moves the Fermi level also moves all the peaks together, which isn't counted. A charged defect's own potential is counted, with no screening by free carriers or by a nearby defect of the other sign. The initial-state part is from the Kohn–Sham core level in the ground state, and the screening part is the rest, which is negative where the electrons screen the hole better than at the reference. The final state is the one that an SCF with a closed shell reached, and there are no satellites, widths or intensities. Few atoms lie beside a dilute defect, so a shift doesn't show that its peak could be seen. A small v is a vacancy.", "lab_check": "This method missed its lab check, whose mark was a mean miss of 25%. On 36 shifts of a host's atom with one or two known bonds changed, r²SCAN's mean miss was 0.63 eV, or 56% of the measured shifts' mean size (59% in HSE06 and 52% in PBEsol). Of the 34 that were measured at 0.3 eV or more, it gave 33 the right sign and 1 almost no shift, but it gave the smaller shift of Si–H in silicon the wrong sign. All are lines of O, C, Si, Ge or As, so no metal's line was checked, and none was measured at a lone defect in a bulk crystal. They are of the same bond at a surface, at an interface or in a film, where its strain, screening and charge differ. Our shift was too large in 13 of the 14 where our defect was charged (mostly O–H), and too small in 15 of the 22 where it was neutral. On 6 shifts between two forms of a guest, mostly in heavily doped or implanted samples, r²SCAN's mean miss was 2.55 eV (89%), with every sign right. Most of that miss is from two shifts in SiO₂ between forms of opposite charge, which it made about 2.5 times too large.", "known_error": "In our tests in r²SCAN, a cell about twice as large moved 35 shifts at 16 charged defects by a mean 0.02 eV (1.5% of their mean size) and at most 0.08, and 12 shifts at 6 neutral ones by a mean 0.04 eV (6%) and at most 0.15, at a deep defect in silicon. A cutoff of 600 eV with harder PAW files for the light elements moved 20 shifts by a mean 0.01 eV (0.7%). Like atoms' core levels in the perfect cells differ by up to 0.04 eV, and mostly by under 0.01, so a shift of under 0.1 eV means little. Searching 61 defects again, with three times the random moves, found a lower state at 7 of their 183 stable charges (4%).", "notes": ["H has no core level.", "In our tests on a few gas molecules, the frozen core of this PAW file for P made P 2p shifts about 8% larger than all-electron ΔSCF's in PySCF.", "In our tests on a few gas molecules, this PAW file for Hf, with its frozen core, made Hf 4f shifts from the HfO₂ molecule's line about 0.3 eV (19%) larger than all-electron ΔSCF's in PySCF."], "lines": [{"line": "P 2p", "atom": "P1", "which": "the defect's own P", "neighbours_in_r²SCAN": "1 H at 1.39 Å and 4 O at 1.61 to 1.67 Å", "Bader_charge_in_r²SCAN_e": 3.56, "against": "the line of P_Si(+1) in the same crystal", "shift_eV": {"r²SCAN": -1.47, "HSE06": -1.47, "PBEsol": -1.4}, "agreement_between_methods": "The three methods agree on the sign. They span 0.07 eV, or 5% of their mean size.", "parts_in_r²SCAN_eV": {"initial_state": -1.1, "screening": -0.37}, "alignment_and_images_included_in_r²SCAN_eV": -0.26, "reference_sites_in_r²SCAN": [{"neighbours": "4 O at 1.54 Å", "Bader_charge_e": 3.75}]}, {"line": "O 1s", "atom": "O5", "which": "the O whose bonds the defect changes most, or one of several such, which is on or near a site of its own, 1.6 Å from the nearest part of the defect", "neighbours_in_r²SCAN": "1 P at 1.63 Å and 2 Hf at 2.12 to 2.17 Å", "Bader_charge_in_r²SCAN_e": -1.41, "against": "the line of O in the perfect crystal", "shift_eV": {"r²SCAN": 0.13, "HSE06": 0.13, "PBEsol": 0.12}, "agreement_between_methods": "The three methods agree on the sign. They span 0.01 eV, or 8% of their mean size.", "parts_in_r²SCAN_eV": {"initial_state": 0.36, "screening": -0.23}, "alignment_and_images_included_in_r²SCAN_eV": 0.02, "reference_sites_in_r²SCAN": [{"neighbours": "1 Si at 1.62 Å and 2 Hf at 2.12 to 2.26 Å", "Bader_charge_e": -1.48}]}, {"line": "Hf 4f", "atom": "Hf13", "which": "of the Hf at and around the defect, the one with the largest initial-state shift, which is on or near a site of its own, 3.1 Å from the nearest part of the defect", "neighbours_in_r²SCAN": "8 O at 2.10 to 2.29 Å", "Bader_charge_in_r²SCAN_e": 2.73, "against": "the line of Hf in the perfect crystal", "shift_eV": {"r²SCAN": -0.27, "HSE06": -0.28, "PBEsol": -0.26}, "agreement_between_methods": "The three methods agree on the sign. They span 0.02 eV, or 7% of their mean size.", "parts_in_r²SCAN_eV": {"initial_state": -0.26, "screening": -0.01}, "alignment_and_images_included_in_r²SCAN_eV": 0.02, "reference_sites_in_r²SCAN": [{"neighbours": "8 O at 2.12 to 2.26 Å", "Bader_charge_e": 2.74}]}], "structure_in_r²SCAN": {"shape": "One P lies on a 4-fold site of Si, with 1 H at 1.39 Å and 4 O at 1.61 to 1.67 Å. One H lies between the sites, with 1 P at 1.39 Å, 1 Si at 1.97 Å and 6 O at 1.98 to 2.27 Å. Those two atoms are 1.39 Å apart.", "largest_force_eV_per_Å": 0.02, "triplet_above_the_closed_shell_at_this_structure_and_k_point_eV": 5.32, "nearest_and_most_shifted_atoms": {"columns": "atom, x, y and z (Å from the defect's middle), Bader charge (e), and initial-state shift (eV; Hf 4f, O 1s, P 2p and Si 2p) from its own site in the perfect crystal, or for one of the defect's own atoms from its reference", "rows": ["P1 -0.007 0.616 0.319 +3.56 -1.10", "H2 0.007 -0.616 -0.319 -0.60 –", "O3 -1.235 1.033 -0.634 -1.44 +0.26", "O4 1.218 1.046 -0.636 -1.44 +0.25", "O5 -0.014 -0.339 1.640 -1.41 +0.36", "O6 -0.008 1.904 1.382 -1.43 -0.06", "Si7 -0.009 -2.423 -1.093 +3.18 +0.13", "O8 -0.008 -1.249 -2.241 -1.47 +0.03", "O9 1.208 -2.495 -0.004 -1.48 +0.00", "O10 -1.226 -2.490 -0.004 -1.48 +0.00", "Hf11 -0.010 0.865 -2.624 +2.73 +0.19", "Hf12 -0.010 -2.489 1.914 +2.73 +0.09", "Hf13 -0.009 0.836 3.402 +2.73 -0.26", "O14 2.078 0.855 2.988 -1.48 -0.06", "O15 -2.097 0.855 2.990 -1.48 -0.06", "O16 -0.012 2.925 -2.216 -1.47 +0.01", "Hf17 -0.009 4.064 1.845 +2.74 +0.17", "O18 -0.009 -1.254 3.828 -1.48 -0.12"]}, "references": {"P_Si(+1)": "One P lies on a 4-fold site of Si, with 4 O at 1.54 Å."}, "primitive_cell_Å": ["3.2906 3.2906 2.9854", "-3.2906 -3.2906 2.9854", "3.2906 -3.2906 -2.9854"], "supercell_matrix": [[3, 1, 1], [-1, 0, 2], [-2, -3, -2]], "nearest_image_Å": 13.7}, "run_times": ["r²SCAN relaxation in VASP, with core levels and a triplet's single point, 2 runs (180 to 181 atoms): 1,630 to 1,948 s each on 16 vCPUs (AMD EPYC).", "r²SCAN relaxation of the perfect cell in VASP, with core levels (180 atoms): 632 s on 16 vCPUs (AMD EPYC).", "r²SCAN single point in VASP, and its Bader charges in critic2, 3 runs (180 to 181 atoms): 310 to 419 s each on 16 vCPUs (AMD EPYC, Intel Xeon).", "r²SCAN single points without a core hole and with each, in VASP, from a semilocal warm-up, 4 runs (180 to 181 atoms): 908 to 1,648 s each on 16 vCPUs (AMD EPYC, Intel Xeon).", "HSE06 single point without a core hole, in VASP, from a semilocal warm-up, 3 runs (180 to 181 atoms): 2,049 to 2,858 s each on 16 vCPUs (AMD EPYC, Intel Xeon).", "HSE06 single point with a core hole, in VASP, from a semilocal warm-up, 6 runs (180 to 181 atoms): 2,060 to 3,108 s each on 16 vCPUs (AMD EPYC, Intel Xeon).", "PBEsol single points without a core hole and with each, in VASP, from a semilocal warm-up, 4 runs (180 to 181 atoms): 298 to 737 s each on 16 vCPUs (AMD EPYC).", "PBEsol single point without a core hole, in VASP, from a semilocal warm-up (180 atoms): 259 s on 16 vCPUs (AMD EPYC)."]}